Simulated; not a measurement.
{"property": "hyperfine couplings of a paramagnetic defect, as ESR and ENDOR would see them", "host": "monoclinic ZrO₂", "formula": "ZrO2", "defect": "Cl on a site of O next to Sc on a site of Zr", "symbol": "Cl_O–Sc_Zr", "charge": 1, "spin_S": "1/2", "lies_on": "site 2 of O's 2 kinds (3 Zr at a mean 2.09 Å in the crystal)", "method": "Every coupling is calculated by DFT, and not measured, in the plane-wave PAW program VASP 6.6.1 (a patched build), with the tensors as in Szász, Hornos, Marsman and Gali (Phys. Rev. B 88, 075202). Each is under its method's name: the screened hybrid HSE06; DD-PBE0, an unscreened hybrid with a share of 1/ε∞ = 0.206 of exact exchange (with ε∞ from r²SCAN in our DFT code); the meta-GGA r²SCAN; or the GGA PBEsol. With less exact exchange a trapped carrier tends to spread further. The cell has 144 sites, on r²SCAN's lattice from our DFT code, with the Γ point alone, a cutoff of 400 eV and the PAW files Cl_GW, O, Sc_sv and Zr_sv_GW. The starting structure and the spin came from an earlier search over sites, shapes and spins, in r²SCAN and HSE06 in our DFT code. HSE06 relaxed it at that spin, aiming at forces under 0.05 eV/Å. Each method was then made self-consistent at that one structure and spin, from HSE06's orbitals. The contact term includes VASP's perturbative term for the core's polarisation at O and Sc, which VASP finds with a GGA's potential in every method. It leaves out the frozen core's polarisation at Cl and Zr. The calculation is scalar-relativistic, with no spin–orbit coupling, and so has no g shift and no orbital term. It has no vibrations either. Nuclear spins, moments and abundances are from EasySpin's table, after Stone (IAEA INDC(NDS)-0658 and 0650).", "lab_check": "For nuclei other than transition-metal guests' own, the method passed its check against 73 measured couplings of 45 centres: HSE06's median error in a coupling's size was 7%, with 65 within 30%. DD-PBE0's was 7%, r²SCAN's 10% and PBEsol's 19%. HSE06's median error in 16 measured quadrupole couplings' sizes was 8%, and 58 of 71 centres had the point group of their source's model. Signs weren't checked, and many of the measured values were read from abstracts or from others' tables. Another 8 measured centres have no finished calculation.", "known_error": "In tests in HSE06 on a few centres, the largest coupling of the atom with the most spin changed by up to 7% in a cell twice as large (5 centres, in SiC, AlN, Si₃N₄ and HfO₂), by up to 3% with a higher cutoff and finer grids (9 centres), and by under 1% when relaxed further (10). In the first two of those tests, weaker couplings changed by up to 11% and 6%. All of those were at the Γ point. For five more centres in smaller cells of InGaZnO₄, In₂O₃ and ZnO, three of them at a mean-value point, the higher cutoff and finer grids changed none by over 4%. In narrower gaps the spin reaches further, and the errors are larger: for Se⁺ in Si, in PBEsol, 512 sites on a mesh changed the nearest Si's coupling by about 20%, and a weaker one by over a factor of two. Each PAW file was tested on a few small radicals or free ions, against all-electron X2C in PySCF in the same functional, with the coupling's operator by our own code. Each isotope below has VASP's error in a for the worst test with s-like spin, and for the worst with pure p or d spin, whose a comes from polarisation alone, where there was such a test. Those errors are percentages of the all-electron HSE06 value, and a positive one lies on the side away from zero. With p or d spin, much of r²SCAN's and PBEsol's difference from HSE06 in a is this error in the core's treatment, so b and the atoms' spins compare the functionals more fairly. The field gradients weren't tested in that way. Quadrupole couplings of B, Zn, Ga, Ge and In may be somewhat off. Searching 61 defects again, with three times the random moves, found a lower state at 7 of their 183 stable charges (4%).", "definitions": "Couplings are for H = S·A·I, with the state's whole spin S, and include the sign of the isotope's magnetic moment. The isotropic part a is the contact term. The axial part b is half of the dipolar principal value of largest size, so an axial tensor has a + 2b along its axis and a − b across it. At g = 2, 28.0 MHz splits a line by 1 mT. Vzz is the electric field gradient's principal value of largest size, and η is |Vxx − Vyy|/|Vzz|. In the methods other than HSE06, b and Vzz are from the principal values whose axes lie nearest to HSE06's. An atom's spin is the net spin, in electrons, of all the space that is nearer to it than to any other atom, so a vacancy's is shared among its neighbours. The parts by angular momentum are those within its PAW sphere, which misses much of a diffuse orbital and can take in some of a neighbour's. Places are in Å from the defect's middle. They and the axes are in the Cartesian frame of the primitive cell below. A small v is a vacancy.", "notes": ["In the search this charge was never the lowest, at any Fermi level in the gap, so it would be seen only out of equilibrium, as after light or irradiation.", "A list of an atom's neighbours stops at twelve, so more can lie within its range of lengths.", "A small a of Zr is rough, and wasn't used in finding the point group. The couplings were calculated with VASP's fine grid doubled. "], "structure_in_HSE06": {"in_words": "One Cl lies 0.83 Å from a 3-fold site of O, with 8 O at 2.40 to 3.01 Å, 1 Sc at 2.41 Å and 3 Zr at 2.54 to 3.09 Å. One Sc lies 0.41 Å from a 7-fold site of Zr, with 6 O at 2.01 to 2.30 Å and 1 Cl at 2.41 Å. Those two atoms are 2.41 Å apart.", "atoms_as_element_x_y_z_spin": ["Cl 1.15 0.30 -0.20 0.12", "Sc -1.15 -0.30 0.20 -0.01", "O -2.46 -1.46 1.18 0.00", "O -1.90 1.29 1.37 0.00", "O -1.49 1.23 -1.28 0.00", "O -1.92 -1.35 -1.51 0.00", "O -0.06 -0.87 2.06 0.00", "O 0.32 -1.95 -0.42 0.79", "Zr 2.31 2.55 -0.41 0.01", "Zr 1.72 0.09 2.42 0.00", "O 1.53 1.88 -2.37 0.00", "O 3.16 1.33 1.32 0.01", "O 2.87 -1.44 1.16 0.00", "O 3.27 -1.32 -1.50 0.00", "O 3.78 1.25 -1.30 0.00"]}, "spin_on_all_atoms_by_element": {"HSE06": {"Cl": 0.12, "O": 0.9, "Sc": -0.01, "Zr": -0.01}, "DD-PBE0": {"Cl": 0.12, "O": 0.89, "Sc": -0.01, "Zr": -0.01}, "r²SCAN": {"Cl": 0.13, "O": 0.89, "Sc": -0.01, "Zr": -0.01}, "PBEsol": {"Cl": 0.15, "O": 0.86, "Sc": -0.01, "Zr": -0.01}}, "isotopes": {"³⁵Cl": {"I": "3/2", "γ/2π_MHz/T": 4.177, "Q_barn": -0.0817, "natural_abundance_percent": 75.78, "tests_on_radicals": {"with s-like spin": {"all_electron_a_in_HSE06_MHz": 75.1, "VASP's_error_percent": {"HSE06": 2, "r²SCAN": -10, "PBEsol": 9}}, "with pure p spin": {"all_electron_a_in_HSE06_MHz": -17.0, "VASP's_error_percent": {"HSE06": -28, "r²SCAN": 82, "PBEsol": -97}}, "VASP's_error_in_b_in_HSE06_percent": 0}}, "⁴⁵Sc": {"I": "7/2", "γ/2π_MHz/T": 10.359, "Q_barn": -0.22, "natural_abundance_percent": 100.0, "tests_on_radicals": {"with pure d spin": {"all_electron_a_in_HSE06_MHz": -230, "VASP's_error_percent": {"HSE06": 3, "r²SCAN": -24, "PBEsol": 4}}, "with s-like spin": {"all_electron_a_in_HSE06_MHz": 1569, "VASP's_error_percent": {"HSE06": -4, "r²SCAN": 1, "PBEsol": -4}}, "VASP's_error_in_b_in_HSE06_percent": 13}}, "¹⁷O": {"I": "5/2", "γ/2π_MHz/T": -5.774, "Q_barn": -0.0256, "natural_abundance_percent": 0.038, "tests_on_radicals": {"with s-like spin": {"all_electron_a_in_HSE06_MHz": -275, "VASP's_error_percent": {"HSE06": 3, "r²SCAN": 15, "PBEsol": 6}}, "with pure p spin": {"all_electron_a_in_HSE06_MHz": -58.8, "VASP's_error_percent": {"HSE06": 5, "r²SCAN": 69, "PBEsol": 19}}, "VASP's_error_in_b_in_HSE06_percent": 2}}, "⁹¹Zr": {"I": "5/2", "γ/2π_MHz/T": -3.975, "Q_barn": -0.176, "natural_abundance_percent": 11.22, "tests_on_radicals": {"with pure d spin": {"all_electron_a_in_HSE06_MHz": 241, "VASP's_error_percent": {"HSE06": 16, "r²SCAN": 58}}, "with s-like spin": {"all_electron_a_in_HSE06_MHz": -255, "VASP's_error_percent": {"HSE06": -12, "r²SCAN": -9, "PBEsol": -10}}, "VASP's_error_in_b_in_HSE06_percent": 0}}}, "about_the_shells": "No symmetry was imposed on the runs. The approximate point group has those of the crystal's operations that keep the nearby atoms within 0.07 Å (0.2 Å in a flexible network, if its bonds match), and the main spins and their couplings within 15%, in HSE06 or on a mesh if one was run. Spins and tensors are averaged over it, since the supercell and its k-point often have less symmetry than the defect. Where they split like nuclei by more than that, the group found is too low. A shell is the nuclei of one element that lie about as far from the defect's middle and whose principal values match within about 5% of the largest, by symmetry or by chance. Its values are their mean, and its place, neighbours and axis are those of one of them. Only the defect's own atoms, those with the most spin and the most strongly coupled are given, and none that lies nearly as close to the defect's image in the next cell. The values are for one frozen structure, whose spin can be gathered on fewer atoms than ESR finds. A real centre that hops or tunnels between like distortions shows their average, and one on another of the host's sites may differ.", "approximate_point_group": "C1", "shells": [{"nucleus": "³⁵Cl", "count": 1, "role": "the defect's own", "place_Å": "1.15 0.30 -0.20", "from_the_nearest_atom_with_the_most_spin_Å": 2.4, "neighbours": "3 O at 2.40 to 2.73 Å, 1 Sc at 2.41 Å and 3 Zr at 2.54 to 3.09 Å", "spin_on_each_atom": {"HSE06": 0.119, "DD-PBE0": 0.125, "r²SCAN": 0.13, "PBEsol": 0.153}, "spin_in_its_sphere_in_HSE06": {"s": 0.009, "p": 0.092, "d": 0.004}, "isotropic_a_MHz": {"HSE06": 66.1, "DD-PBE0": 64.4, "r²SCAN": 66.7, "PBEsol": 53.5}, "axial_b_MHz": {"HSE06": 22.8, "DD-PBE0": 23.9, "r²SCAN": 24.5, "PBEsol": 28.8}, "principal_values_in_HSE06_MHz": [112, 43.4, 43.3], "axis_of_b_in_HSE06": "0.27 0.94 0.20", "quadrupole_coupling_eQVzz/h_MHz": {"HSE06": -15.5, "DD-PBE0": -16.2, "r²SCAN": -16.0, "PBEsol": -18.9}, "η_in_HSE06": 0.95}, {"nucleus": "⁴⁵Sc", "count": 1, "role": "the defect's own", "place_Å": "-1.15 -0.30 0.20", "from_the_nearest_atom_with_the_most_spin_Å": 2.3, "neighbours": "6 O at 2.01 to 2.30 Å and 1 Cl at 2.41 Å", "spin_on_each_atom": {"HSE06": -0.007, "DD-PBE0": -0.006, "r²SCAN": -0.007, "PBEsol": -0.005}, "spin_in_its_sphere_in_HSE06": {"s": -0.001, "p": -0.001, "d": -0.006}, "isotropic_a_MHz": {"HSE06": -8.24, "DD-PBE0": -7.88, "r²SCAN": -8.56, "PBEsol": -6.07}, "core's_part_of_a_in_HSE06_MHz": 0.77, "axial_b_MHz": {"HSE06": 0.54, "DD-PBE0": 0.55, "r²SCAN": 0.52, "PBEsol": 0.64}, "principal_values_in_HSE06_MHz": [-9.19, -8.36, -7.17], "axis_of_b_in_HSE06": "-0.20 0.92 0.34", "quadrupole_coupling_eQVzz/h_MHz": {"HSE06": 18.5, "DD-PBE0": 18.4, "r²SCAN": 18.3, "PBEsol": 17.2}, "η_in_HSE06": 0.94}, {"nucleus": "¹⁷O", "count": 1, "role": "the one with the most spin in HSE06", "place_Å": "0.32 -1.95 -0.42", "neighbours": "2 Zr at 2.18 to 2.26 Å, 1 Sc at 2.30 Å and 1 Cl at 2.40 Å", "spin_on_each_atom": {"HSE06": 0.793, "DD-PBE0": 0.774, "r²SCAN": 0.736, "PBEsol": 0.608}, "spin_in_its_sphere_in_HSE06": {"s": 0.012, "p": 0.651}, "isotropic_a_MHz": {"HSE06": -49.1, "DD-PBE0": -44.9, "r²SCAN": -92.8, "PBEsol": -26.7}, "core's_part_of_a_in_HSE06_MHz": 104, "axial_b_MHz": {"HSE06": -121, "DD-PBE0": -118, "r²SCAN": -114, "PBEsol": -91.7}, "principal_values_in_HSE06_MHz": [-291, 72.1, 71.5], "axis_of_b_in_HSE06": "0.42 0.89 -0.16", "quadrupole_coupling_eQVzz/h_MHz": {"HSE06": -13.5, "DD-PBE0": -13.2, "r²SCAN": -12.4, "PBEsol": -9.68}, "η_in_HSE06": 0.11}, {"nucleus": "¹⁷O", "count": 1, "place_Å": "0.98 -4.37 0.43", "from_the_nearest_atom_with_the_most_spin_Å": 2.65, "neighbours": "3 Zr at 2.04 to 2.17 Å", "spin_on_each_atom": {"HSE06": 0.048, "DD-PBE0": 0.052, "r²SCAN": 0.063, "PBEsol": 0.083}, "spin_in_its_sphere_in_HSE06": {"s": 0.001, "p": 0.043}, "isotropic_a_MHz": {"HSE06": -9.14, "DD-PBE0": -8.7, "r²SCAN": -12.2, "PBEsol": -6.37}, "core's_part_of_a_in_HSE06_MHz": 7.03, "axial_b_MHz": {"HSE06": -8.45, "DD-PBE0": -9.07, "r²SCAN": -10.7, "PBEsol": -13.0}, "principal_values_in_HSE06_MHz": [-26.0, -0.84, -0.54], "axis_of_b_in_HSE06": "-0.48 0.87 -0.10", "quadrupole_coupling_eQVzz/h_MHz": {"HSE06": -0.86, "DD-PBE0": -0.88, "r²SCAN": -1.0, "PBEsol": -1.26}, "η_in_HSE06": 0.53}, {"nucleus": "⁹¹Zr", "count": 1, "place_Å": "2.31 2.55 -0.41", "from_the_nearest_atom_with_the_most_spin_Å": 4.92, "neighbours": "6 O at 2.03 to 2.28 Å and 1 Cl at 2.54 Å", "spin_on_each_atom": {"HSE06": 0.014, "DD-PBE0": 0.015, "r²SCAN": 0.015, "PBEsol": 0.016}, "spin_in_its_sphere_in_HSE06": {"s": 0.002, "p": 0.002, "d": 0.005}, "isotropic_a_MHz": {"HSE06": -10.3, "DD-PBE0": -9.71, "r²SCAN": -9.54, "PBEsol": -6.48}, "axial_b_MHz": {"HSE06": -3.21, "DD-PBE0": -3.34, "r²SCAN": -3.51, "PBEsol": -3.87}, "principal_values_in_HSE06_MHz": [-16.7, -7.24, -6.88], "axis_of_b_in_HSE06": "0.52 0.84 -0.15", "quadrupole_coupling_eQVzz/h_MHz": {"HSE06": -38.5, "DD-PBE0": -38.5, "r²SCAN": -37.9, "PBEsol": -37.1}, "η_in_HSE06": 0.42}, {"nucleus": "¹⁷O", "count": 1, "place_Å": "-1.41 -4.00 -1.28", "from_the_nearest_atom_with_the_most_spin_Å": 2.82, "neighbours": "4 Zr at 2.16 to 2.27 Å", "spin_on_each_atom": {"HSE06": 0.019, "DD-PBE0": 0.021, "r²SCAN": 0.024, "PBEsol": 0.028}, "spin_in_its_sphere_in_HSE06": {"s": 0.001, "p": 0.017}, "isotropic_a_MHz": {"HSE06": -4.48, "DD-PBE0": -4.21, "r²SCAN": -5.46, "PBEsol": -2.95}, "core's_part_of_a_in_HSE06_MHz": 2.85, "axial_b_MHz": {"HSE06": -3.69, "DD-PBE0": -3.85, "r²SCAN": -4.42, "PBEsol": -4.67}, "principal_values_in_HSE06_MHz": [-11.9, -0.82, -0.76], "axis_of_b_in_HSE06": "0.55 0.74 0.39", "quadrupole_coupling_eQVzz/h_MHz": {"HSE06": -0.87, "DD-PBE0": -0.87, "r²SCAN": -0.89, "PBEsol": -0.87}, "η_in_HSE06": 0.2}, {"nucleus": "⁹¹Zr", "count": 1, "place_Å": "2.26 -2.94 -0.27", "from_the_nearest_atom_with_the_most_spin_Å": 2.18, "neighbours": "7 O at 2.04 to 2.27 Å", "spin_on_each_atom": {"HSE06": -0.013, "DD-PBE0": -0.013, "r²SCAN": -0.014, "PBEsol": -0.012}, "spin_in_its_sphere_in_HSE06": {"s": -0.002, "p": -0.001, "d": -0.01}, "isotropic_a_MHz": {"HSE06": 8.98, "DD-PBE0": 8.12, "r²SCAN": 8.12, "PBEsol": 5.6}, "axial_b_MHz": {"HSE06": 0.56, "DD-PBE0": 0.52, "r²SCAN": 0.54, "PBEsol": 0.4}, "principal_values_in_HSE06_MHz": [10.1, 8.69, 8.14], "axis_of_b_in_HSE06": "0.78 -0.59 -0.21", "quadrupole_coupling_eQVzz/h_MHz": {"HSE06": 13.9, "DD-PBE0": 13.6, "r²SCAN": 12.7, "PBEsol": 11.0}, "η_in_HSE06": 0.07}, {"nucleus": "⁹¹Zr", "count": 1, "place_Å": "-0.35 -2.45 -2.53", "from_the_nearest_atom_with_the_most_spin_Å": 2.26, "neighbours": "7 O at 2.06 to 2.26 Å", "spin_on_each_atom": {"HSE06": -0.007, "DD-PBE0": -0.007, "r²SCAN": -0.008, "PBEsol": -0.006}, "spin_in_its_sphere_in_HSE06": {"s": -0.002, "p": -0.001, "d": -0.006}, "isotropic_a_MHz": {"HSE06": 7.23, "DD-PBE0": 6.79, "r²SCAN": 7.16, "PBEsol": 6.27}, "axial_b_MHz": {"HSE06": 0.38, "DD-PBE0": 0.34, "r²SCAN": 0.35, "PBEsol": 0.2}, "principal_values_in_HSE06_MHz": [7.99, 6.94, 6.76], "axis_of_b_in_HSE06": "0.47 0.70 0.54", "quadrupole_coupling_eQVzz/h_MHz": {"HSE06": -28.1, "DD-PBE0": -27.9, "r²SCAN": -27.4, "PBEsol": -26.9}, "η_in_HSE06": 0.44}], "agreement_between_methods": {"about": "Each is against HSE06. The overlap is 1 − Σ|s − s′|/Σ(|s| + |s′|) over all atoms, and is 1 where their spins are the same. The counts and the mean are over the shells above that have a principal value of 5 MHz or more in HSE06, and the mean is of the changes' sizes, in the principal value whose axis lies nearest to that of HSE06's largest. DD-PBE0 has nearly HSE06's share of exact exchange in this host, so their agreement is little test.", "DD-PBE0": {"overlap_of_the_atoms'_spins": 0.98, "shells_with_the_same_sign_of_a": "8 of 8", "same_strongest_shell": true, "mean_change_in_the_largest_principal_value_percent": 3}, "r²SCAN": {"overlap_of_the_atoms'_spins": 0.94, "shells_with_the_same_sign_of_a": "8 of 8", "same_strongest_shell": true, "mean_change_in_the_largest_principal_value_percent": 10}, "PBEsol": {"overlap_of_the_atoms'_spins": 0.82, "shells_with_the_same_sign_of_a": "8 of 8", "same_strongest_shell": true, "mean_change_in_the_largest_principal_value_percent": 18}}, "host_crystal": {"space_group": "P2_1/c", "primitive_cell_Å": ["5.1534 0.0000 -0.0098", "0.0000 5.2249 0.0000", "-0.8617 0.0000 5.2606"], "supercell_matrix": [[-1, -2, -1], [1, -2, 1], [-2, 1, 1]], "nearest_image_Å": 12.5}, "run_times": ["a rough start in PBEsol or PBEsol+U, an HSE06 relaxation, and the couplings in HSE06 and then in the three other methods, in VASP (144 atoms): 9,473 s on 16 vCPUs (Intel Xeon)."]}